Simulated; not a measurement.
{"film": "amorphous In–Ga–Zn oxide (In:Ga:Zn = 5:1:6)", "defect": "one added H", "method": "Plane-wave PAW DFT in VASP 6.6.1, with the potentials In_d, Ga_d_GW, Zn, O and H, at 450 eV, in a periodic amorphous cell of about 72 metal atoms, made self-consistent at the one k-point (¼, ¼, ¼). Each run begins with a rough one in PBEsol, which in a charged cell gives a BRMIX warning, as it starts from neutral atoms. Every run is a single point at a structure that r²SCAN relaxed in our DFT code, in a cell that a learned potential had quenched. A defect's structure is a minimum from a search about one site. It needn't be the lowest there, nor its charge the stable one. The cell has one defect for about 100 O, and a uniform background cancels any charge. Its O are matched to the perfect film's by the least movement, which also names any vacant site, and a distance from the defect is from the nearest of that site and its H. The O K edge is the absorption of X-rays by one O's 1s electron, in the dipole approximation, as the mean of three polarisations. The cell is made self-consistent, without spin, with a whole 1s electron or half of one taken from that O and from the cell, in the meta-GGA r²SCAN or LAK. With that density held, the empty levels are found at four special k-points. A line's energy is its level, plus the cost in total energy of the whole hole in the same functional, plus one constant for each method, which puts crystalline ZnO's highest peak at 537.6 eV, the median of seven published spectra, which span 1.1 eV. Lines are Gaussians, 1 eV wide at half height, and there are no vibrations or excitations of a second electron. Everything is for 528 to 548 eV. The edge is where the cross-section first reaches 0.25 Mb, the mean energy is weighted by it, and a peak is a maximum that stands out by 3% of the highest. An initial-state shift is the depth of r²SCAN's 1s level with no hole, less the mean in the perfect cell. For that, the levels of the half of the atoms that lie furthest from the defect are aligned with the perfect cell's. The O is the hydroxyl's, or at a vacancy the one within 4 Å whose level the vacancy changes most, up or down. It's compared with the O at the same site of the perfect film. A film's spectrum would be the mean over all its O. The initial-state shifts aren't corrected for the charged defect's periodic images or background. In, Ga and Zn count as bonded to O within 2.65, 2.35 and 2.5 Å, and to H within 2.45, 2.2 and 2.25, and H to O within 1.3.", "film's_making": "The film is modelled by 7 cubic, periodic and stoichiometric cells of 162 atoms, with no surface and no hydrogen of their own. A learned potential cooled each from a melt, at 10 K/ps from 1,900 to 700 K, at no pressure. 1 more of this film's cells was dropped for beginning to crystallise. r²SCAN relaxed the cells to zero pressure, though a cube keeps a shear stress of about 1 GPa, and aged them: it put a vacancy (neutral, and +2) or a proton at each O, or a hydride beside each metal atom, relaxed, undid that and relaxed again, and kept any form that was over 0.04 eV lower with no O–O or metal–metal bond. A wider search can still find lower ones. A sputtered or ALD film isn't made so, and its structure may differ.", "known_errors": "At three sites in r²SCAN with a whole hole, a 3×3×3 mesh in place of the four k-points changed the cross-section by 1% on average, and moved the edge and peaks by at most 0.1 eV, though a faint peak can come or go. No larger cell was tried, and no second code has repeated a spectrum.", "lab_check": "Six measured peaks of crystalline β-Ga₂O₃, In₂O₃ and Mg(OH)₂ were compared with our nearest ones. On the scale that we had fixed beforehand, from the highest peaks of ZnO and MgO, r²SCAN's with a whole hole were 1.0 eV off on average, or 30% of the peaks' spacing, which misses our bar of 15%. That matched different peaks of MgO, so after seeing the spectra we set the scale here on ZnO alone. On it the miss is 0.5 eV (15%) with a whole hole in either functional, which is no fresh test. Half a hole does as well on the oxides, but gives no separate first peak in the hydroxide. The heights weren't checked, and we found no measured spectrum of a film like these or of a defect.", "series": "O K edges: added H atoms in amorphous In–Ga–Zn oxide (In:Ga:Zn = 5:1:6)", "cell": {"name": "cell 7, site 100", "atoms_with_no_defect": "In30 Ga6 Zn36 O90", "side_Å": 12.73, "film's_density_g/cm³": 6.14}, "charge": "+1", "hydrogen_is": "a hydroxyl", "atoms_within_4_Å_of_the_defect_or_described_below,_by_their_numbers_in_this_cell,_xyz_in_Å": "H 162: 0.00 0.00 0.00; O 112: 0.36 -0.59 -0.75; O 105: -0.66 0.91 1.02; Zn 59: -0.04 -2.18 0.48; In 0: -0.76 2.28 -0.54; Zn 62: 1.03 1.22 1.93; In 23: 2.29 0.41 -1.02; O 78: 2.31 -0.30 1.13; O 147: -2.00 -1.66 -0.15; In 14: -1.46 -0.80 -2.01; O 73: 1.27 2.30 -0.99; In 11: -2.16 -0.47 1.75; O 156: -0.35 -1.72 2.31; O 100: -1.18 1.27 -2.48; O 123: -0.24 -2.44 -2.63; O 138: 1.49 -3.35 0.18; O 81: 1.84 0.24 -3.17; In 22: 1.98 -1.37 3.02; Zn 36: 1.67 -1.70 -3.05; O 129: 3.33 -1.37 -1.57; O 108: 1.04 0.50 3.79; O 95: 2.00 2.90 1.88", "O": "atom 112", "is": "a hydroxyl's O", "neighbours_(and_how_many_O_each_metal_has)": "Zn at 2.05 Å (4 O), In at 2.18 Å (6 O), In at 2.22 Å (5 O); H at 1.020 Å", "from_the_defect_Å": 1.02, "in_the_perfect_film": "Zn at 1.92 Å (4 O), In at 2.12 Å (6 O), Zn at 2.16 Å (5 O), In at 2.16 Å (5 O)", "moved_from_there_Å": 0.51, "initial-state_shift_in_r²SCAN_eV": 0.25, "of_which_the_change_from_the_perfect_film_eV": 0.71, "absorption_in_the_perfect_film": {"cross-section_in_Mb_at_every_0.5_eV_from_528_eV": {"r²SCAN, whole hole": "0.00 0.00 0.00 0.00 0.01 0.05 0.12 0.23 0.39 0.61 0.79 0.81 0.77 0.74 0.72 0.65 0.56 0.53 0.59 0.65 0.69 0.78 0.82 0.78 0.71 0.66 0.62 0.60 0.52 0.43 0.38 0.35 0.35 0.40 0.39 0.37 0.38 0.39 0.39 0.37 0.34", "r²SCAN, half a hole": "0.00 0.00 0.00 0.02 0.05 0.11 0.19 0.30 0.47 0.65 0.75 0.78 0.79 0.82 0.82 0.71 0.63 0.65 0.68 0.70 0.78 0.87 0.91 0.92 0.89 0.83 0.82 0.77 0.64 0.53 0.46 0.44 0.48 0.47 0.45 0.46 0.47 0.46 0.44 0.40 0.38", "LAK, whole hole": "0.00 0.00 0.00 0.00 0.02 0.06 0.13 0.23 0.39 0.62 0.76 0.77 0.74 0.72 0.69 0.62 0.53 0.52 0.60 0.64 0.66 0.74 0.77 0.73 0.68 0.63 0.60 0.58 0.51 0.42 0.37 0.34 0.36 0.40 0.38 0.36 0.37 0.38 0.38 0.36 0.34"}, "peaks_in_eV_(and_Mb)": {"r²SCAN, whole hole": "533.3 (0.82), 538.9 (0.82), 544.6 (0.40)", "r²SCAN, half a hole": "534.7 (0.84), 539.3 (0.92), 544.2 (0.48)", "LAK, whole hole": "533.2 (0.78), 538.9 (0.77), 544.6 (0.40)"}, "edge_eV": {"r²SCAN, whole hole": 531.59, "r²SCAN, half a hole": 531.3, "LAK, whole hole": 531.57}, "mean_energy_eV": {"r²SCAN, whole hole": 538.76, "r²SCAN, half a hole": 538.9, "LAK, whole hole": 538.76}}, "absorption_with_the_defect": {"cross-section_in_Mb_at_every_0.5_eV_from_528_eV": {"r²SCAN, whole hole": "0.00 0.00 0.00 0.00 0.00 0.00 0.00 0.02 0.05 0.12 0.23 0.37 0.53 0.57 0.52 0.49 0.58 0.69 0.73 0.77 0.93 1.16 1.40 1.58 1.47 1.20 0.95 0.75 0.58 0.48 0.42 0.35 0.31 0.27 0.25 0.29 0.34 0.35 0.36 0.40 0.40", "r²SCAN, half a hole": "0.00 0.00 0.00 0.00 0.00 0.01 0.02 0.05 0.10 0.17 0.27 0.40 0.49 0.49 0.46 0.47 0.52 0.54 0.57 0.67 0.79 0.88 0.97 1.15 1.42 1.62 1.63 1.40 1.10 0.89 0.70 0.53 0.42 0.35 0.37 0.41 0.42 0.43 0.47 0.48 0.46", "LAK, whole hole": "0.00 0.00 0.00 0.00 0.00 0.00 0.00 0.01 0.05 0.10 0.20 0.33 0.48 0.54 0.51 0.49 0.56 0.66 0.72 0.75 0.89 1.15 1.41 1.57 1.43 1.16 0.92 0.75 0.59 0.47 0.41 0.35 0.30 0.28 0.26 0.29 0.34 0.35 0.35 0.39 0.40"}, "peaks_in_eV_(and_Mb)": {"r²SCAN, whole hole": "534.4 (0.58), 539.5 (1.58)", "r²SCAN, half a hole": "534.2 (0.50), 540.8 (1.66)", "LAK, whole hole": "534.5 (0.54), 539.5 (1.57)"}, "edge_eV": {"r²SCAN, whole hole": 533.09, "r²SCAN, half a hole": 532.9, "LAK, whole hole": 533.21}, "mean_energy_eV": {"r²SCAN, whole hole": 539.66, "r²SCAN, half a hole": 540.25, "LAK, whole hole": 539.71}}, "change_from_the_perfect_film_eV": {"edge": {"r²SCAN, whole hole": 1.5, "r²SCAN, half a hole": 1.6, "LAK, whole hole": 1.64}, "mean energy": {"r²SCAN, whole hole": 0.9, "r²SCAN, half a hole": 1.34, "LAK, whole hole": 0.95}}, "run_times": ["r²SCAN ground state, with core levels and field gradients, in VASP, 2 runs (162 to 163 atoms): 485 to 623 s each on 16 vCPUs (AMD EPYC, Intel Xeon).", "r²SCAN single point with a core hole, and its absorption at that density, in VASP, 2 runs (162 to 163 atoms): 1,868 to 2,126 s each on 16 vCPUs (AMD EPYC, Intel Xeon).", "r²SCAN single point with half a core hole, and its absorption at that density, in VASP, 2 runs (162 to 163 atoms): 2,171 to 2,553 s each on 16 vCPUs (Intel Xeon).", "LAK single point with a core hole, and its absorption at that density, in VASP, 2 runs (162 to 163 atoms): 2,076 to 2,837 s each on 16 vCPUs (AMD EPYC).", "LAK ground state, with core levels and field gradients, in VASP, 2 runs (162 to 163 atoms): 732 to 744 s each on 16 vCPUs (AMD EPYC)."]}